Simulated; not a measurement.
{"title": "XeF₂ breaking its Xe–F bond, on a free monolayer of MoS₂, with one top S in 16 missing", "sort": "an etchant's dissociation", "process": "chemical etching, by neutral molecules or atoms in a vacuum, with no ions, light or solvent", "equation": "the surface + XeF₂(g) → F (on 3 Mo) + XeF (near the surface, with no covalent bond to it)", "notation": "A star marks an atom that is bound to the rest of the solid, a dot a dangling bond, and (g) one molecule or atom in the gas.", "surface": "a free monolayer of MoS₂, with one top S in 16 missing.", "molecules": ["XeF₂, xenon difluoride"], "series": [{"series": "A molecule breaks one of its bonds on a bare surface (the surface: a free monolayer of MoS₂, with one top S in 16 missing)", "what_changes": "the etchant", "here": "XeF₂"}, {"series": "A molecule breaks one of its bonds on a bare surface (the etchant: XeF₂)", "what_changes": "the surface and its site", "here": "a free monolayer of MoS₂, with one top S in 16 missing"}], "method": {"slab": "The sheet has the bulk crystal's lattice, and one atom is held so that it can't drift. For this record DFT relaxed all but the 1 held atoms of the slab's 47 (Mo₁₆S₃₁), in a periodic cell of 12.69 by 12.69 Å at 120° (1.40 nm²) that is 22.5 Å high. The cell's sides and the held atoms' places were set beforehand, with our DFT code, another plane-wave PAW code.", "dft": "Plane-wave PAW DFT in VASP 6.6.1, with a cutoff of 500 eV, a 2×2 mesh of k-points shifted from Γ by 0.5 and 0.5 of a step, Gaussian smearing of 0.01 eV and a dipole correction. Each gas is one molecule in a box, at the same cutoff. The PAW datasets are VASP's F_GW_new, Mo_sv_GW, S_h and Xe_GW, whose projectors are applied in real space on slabs. Structures were converged on r²SCAN+rVV10's own forces, to 0.03 eV/Å unless a doubt says otherwise, by our optimiser, in which a learned potential only chooses the next point. Each energy is then a single point from a fresh start, with its total moment held at a whole number. Where a closed shell on a slab had orbitals that polarise easily, or a narrow gap, a start with opposed moments was tried too, and a triplet if that won, if the gap was narrow or, in r²SCAN+rVV10, if one atom had filled and empty levels close together. A molecule with a small gap was tried at other total moments. Other methods began from r²SCAN+rVV10's moments, and on a slab kept an open shell's total. The lowest state is given, and that search can miss a lower one. The values in HSE06-D3(BJ), rev-vdW-DF2 and RPBE are such single points on r²SCAN+rVV10's structures, and not those methods' own minima or saddles. RPBE has no dispersion term, so can put a state that dispersion binds, as it does a large adsorbed molecule, far too high. Short launches in RPBE start each run, seed its spins, and print the charges of r²SCAN+rVV10's orbitals, which they then hold still. Their energies and forces, of which VASP can warn, aren't used. HSE06's exact exchange is on VASP's coarser grid (PRECFOCK = Fast), which by an estimate puts about 1% of such cases off by 0.02 to 0.05 eV, or over 10% of a small value.", "search": "Paths were searched with the potential PET-MAD (PET-MAD-S 1.6, learned from r²SCAN without spin), with D3(BJ) added. From 1 choice of reacting atoms it relaxed 80 poses with the bonds half made, tried to climb from 13 of them to saddles, and drove the bonds from 10 other starts, and found 10 paths, repeats included. One of the lowest paths was then tried in DFT. A lower path, or another reaction altogether, may exist. Any barrier between the gas and the path's start wasn't searched for in DFT. Beside those counts, a second search from 28 new starts, with another learned potential, offered DFT one further path. The lowest product was also sought by a second search, from new starts.", "zero_point_terms": "They are harmonic, from the vibrations of 8 atoms at and around the reacting bonds, with all the others held. DFT's are from central differences of 0.03 Å, which soften the turning of an X–H, so that a free H₂'s or HF's reads up to about 200i cm⁻¹. "}, "known_errors": ["This sort of step hasn't been checked against measurements. Where 17 saddles from the same search were set against experiments, mostly for small molecules on silicon and metals, r²SCAN+rVV10's energy from the gas was off by 0.38 eV on average (70% of their mean size), and too low in 16. These checks, and any counts of repeated searches, are from calculations in our DFT code, another code. The quickest 26 of 28 steps that were searched afresh in both codes had the same sort of outcome, though in one a search found only a part of the path. Their r²SCAN+rVV10 barriers and other energies differed by a mean 0.018 eV (under 2%), and by at most 0.05 eV but for two reaction energies (0.13 and 0.28 eV), whose searches probably found different products. The other 2 weren't compared.", "In a random 44 steps with a whole barrier, a harder search from another seed moved that by a mean 0.04 eV (3%), and lowered no highest saddle by over 0.05 eV, but in two it found only a barrier 0.3 or 0.5 eV (5 or 48%) higher. Of eight with a partial or stray path, it lowered one by 1.05 eV (75% of those barriers' mean). Of 11 with no barrier, it gave a saddle in one. ", "Energies are electronic ones, extrapolated to no smearing, with no zero-point, thermal or entropy terms and no spin–orbit coupling. They hold for this slab and coverage, and the slab's size wasn't varied for this case."], "reacting_bonds": {"mechanism_searched": "One Xe–F bond parts. The halves were drawn towards open atoms of the surface, but are free to end anywhere, or to part further.", "site_and_mechanism": "with only F drawn to Mo", "bonds_to_break": ["F49–Xe48"], "pairs_that_the_search_drew_together": ["Mo20–F49"]}, "outcome": "No barrier was found along this path. DFT followed it downhill to the reacted state. It starts 0.26 eV below the reactants apart, with the gas's nearest atom 3.5 Å from one of the surface's.", "values": [{"quantity": "barrier from the path's start to its end", "definition": "No saddle was found, in r²SCAN+rVV10. The other methods didn't test that.", "eV": {"r²SCAN+rVV10": 0.0}}, {"quantity": "reaction energy", "definition": "The energy of the path's end less that of the reactants apart. It's negative where the step releases energy. The product is the minimum in which this path ends, and may not be the lowest.", "eV": {"r²SCAN+rVV10": -2.22, "HSE06-D3(BJ)": -2.17, "rev-vdW-DF2": -1.87, "RPBE": -1.23}, "agreement": "The slab's 3 methods with dispersion agree on the sign, and span 0.35 eV, or 16% of r²SCAN+rVV10's value. RPBE, without dispersion, has the same sign as r²SCAN+rVV10.", "zero_point_term_to_add_eV": {"r²SCAN+rVV10": -0.01}}], "notes": ["A separate search over sites and conformers found no product of this equation alone that lies more than 0.05 eV below this path's.", "HSE06-D3(BJ)'s values, and any that build on them, are less sure for the path's end, where r²SCAN+rVV10's gap is under 0.3 eV, since exact exchange on so few k-points can open a false gap."], "states": {"about": "All of these are r²SCAN+rVV10's, unless a key names another method. An atom's number is its place in the cell, and a bonded neighbour is any atom within about 1.3 times the sum of the covalent radii, which at a saddle can be a mere contact. Energies count from the surface before the step, with any arriving gas far away. An atom's moment is that within its Voronoi cell. A slab's gap and edges are those of the whole thin slab at its k-points, surface states and underside included, so they aren't the material's own. Those points omit Γ, so they can overstate even the slab's gap, and serve only to compare states. Where a molecule has no bound empty level, its LUMO is a state of its box. The dipole is the whole cell's, and is positive where its positive end is on top. Bader's charges are from VASP's smooth valence density, in basins that critic2 found, and in tests lay up to 0.23 e from those of our DFT code (about 6% of Si's, and 10% of H's). ", "in_order": [{"state": "the surface before the step", "is": "a minimum", "bonded_neighbours_Å": {"Mo20": "S16 2.37, S1 2.39, S4 2.39, S33 2.39, S36 2.39"}, "bader_charges_e": {"Mo20": 1.13}, "gap_eV": {"r²SCAN+rVV10": 1.22, "HSE06-D3(BJ)": 1.68}, "band_edges_from_the_vacuum_eV": {"r²SCAN+rVV10": {"highest_filled": -6.06, "lowest_empty": -4.84}, "HSE06-D3(BJ)": {"highest_filled": -6.29, "lowest_empty": -4.61}}, "dipole_e_Å": 0.0}, {"state": "the arriving gas", "is": "a molecule of XeF₂", "lengths_Å": {"F49–Xe48": 2.0}, "bonded_neighbours_Å": {"Xe48": "F50 2.00, F49 2.00", "F49": "Xe48 2.00"}, "bader_charges_e": {"Xe48": 1.2, "F49": -0.6}, "homo_lumo_gap_eV": {"r²SCAN+rVV10": 4.63, "HSE06-D3(BJ)": 5.95}}, {"state": "the path's start", "is": "no minimum, but the point from which DFT's free relaxation began, as the potential's search placed it", "energy_eV": -0.26, "lengths_Å": {"F49–Xe48": 2.02, "Mo20–F49": 3.85}}, {"state": "the path's end", "is": "a minimum", "energy_eV": -2.22, "lengths_Å": {"F49–Xe48": 3.18, "Mo20–F49": 2.15}, "bonded_neighbours_Å": {"Mo20": "F49 2.15, S1 2.38, S4 2.39, S33 2.39, S36 2.40, S16 2.40", "Xe48": "F50 2.49", "F49": "Mo32 2.15, Mo20 2.15, Mo31 2.48"}, "bader_charges_e": {"Mo20": 1.37, "Xe48": 0.23, "F49": -0.72, "sum over the atoms from the gas": -0.91}, "moments_muB": {"cell": 0.0, "Mo31": -0.56, "F50": 0.56, "Xe48": 0.21}, "gap_eV": {"r²SCAN+rVV10": 0.2, "HSE06-D3(BJ)": 0.37}, "dipole_e_Å": -1.03, "other_bonds_since_the_reactants": "Mo31–F49 and Mo32–F49 formed"}]}, "structures": {"about": "Positions in Å of the reacting groups and the atoms that hold them, with the vacuum along +z. The minima and saddles are r²SCAN+rVV10's. The slab is periodic in its plane, so two bonded atoms may be printed a cell apart.", "the path's start": "S1 -4.76 11.91 6.05; S4 -3.19 9.20 6.07; S16 -6.36 9.18 6.02; Mo20 -4.82 10.07 7.58; Mo31 -6.36 7.41 7.59; Mo32 -7.89 10.06 7.59; S33 -4.82 11.85 9.17; S36 -3.27 9.18 9.18; Xe48 -5.94 9.48 13.11; F49 -6.18 9.34 11.11; F50 -5.71 9.62 15.09", "the path's end": "S1 -4.76 11.91 6.05; S4 -3.20 9.21 6.05; S16 -6.36 9.17 6.03; Mo20 -4.79 10.10 7.59; Mo31 -6.36 7.30 7.49; Mo32 -7.93 10.10 7.59; S33 -4.79 11.90 9.16; S36 -3.23 9.17 9.16; Xe48 -6.37 9.31 12.04; F49 -6.36 9.36 8.86; F50 -5.87 8.27 14.24"}, "run_times": ["search for the step's paths with the learned potential PET-MAD and D3(BJ) (50 atoms): 632 s on 16 vCPUs (AMD EPYC).", "starts for a second search with the learned potential PET-MAD and D3(BJ) (50 atoms): 193 s on 8 vCPUs (AMD EPYC).", "searches for saddles and their ends with a learned potential, and not DFT (50 atoms): 33 s on one shared H100.", "single points on a second search's paths with the learned potential PET-MAD and D3(BJ) (50 atoms): 40 s on 4 vCPUs (AMD EPYC).", "r²SCAN+rVV10 relaxation in VASP, with the learned potential PET-MAD choosing the steps (47 atoms): 884 s on 16 vCPUs (AMD EPYC).", "r²SCAN+rVV10 single point in VASP, after a rough start in RPBE, 9 runs (47 to 50 atoms): 2,366 to 14,942 s each on 32 vCPUs (AMD EPYC, Intel Xeon).", "r²SCAN+rVV10 relaxation of a molecule in VASP, with the learned potential PET-MAD choosing the steps (3 atoms): 250 s on 8 vCPUs (AMD EPYC).", "r²SCAN+rVV10 single point of a molecule in VASP, after a rough start in RPBE (3 atoms): 128 s on 8 vCPUs (AMD EPYC).", "r²SCAN+rVV10 search for saddles and their ends in VASP, with the learned potential PET-MAD choosing the steps, 2 runs (50 atoms): 5,855 to 10,068 s each on 32 vCPUs (AMD EPYC).", "search for the lowest product with the learned potential PET-MAD and D3(BJ) (50 atoms): 75 s on 16 vCPUs (Intel Xeon).", "first guesses at the step's saddles with the learned potential PET-MAD and D3(BJ) (50 atoms): 89 s on 16 vCPUs (Intel Xeon).", "relaxations with a learned potential, and not DFT (50 atoms): 14 s on one shared H100.", "checks of the proposed structures with the learned potential PET-MAD and D3(BJ) (50 atoms): 17 s on 8 vCPUs (AMD EPYC).", "r²SCAN+rVV10 relaxation in VASP, with the learned potential PET-MAD choosing the steps, 5 runs (50 atoms): 2,386 to 5,695 s each on 32 vCPUs (AMD EPYC, Intel Xeon).", "rev-vdW-DF2 single point of a molecule in VASP, after a rough start in RPBE (3 atoms): 49 s on 8 vCPUs (AMD EPYC).", "RPBE single point of a molecule in VASP, after a rough start in RPBE (3 atoms): 28 s on 8 vCPUs (AMD EPYC).", "HSE06-D3(BJ) single point of a molecule in VASP, after a rough start in RPBE (3 atoms): 43 s on 8 vCPUs (AMD EPYC).", "rev-vdW-DF2 single point in VASP, after a rough start in RPBE (47 atoms): 1,296 s on 16 vCPUs (AMD EPYC).", "RPBE single point in VASP, after a rough start in RPBE (47 atoms): 1,018 s on 16 vCPUs (AMD EPYC).", "HSE06-D3(BJ) single point in VASP, after a rough start in RPBE, 2 runs (47 to 50 atoms): 6,302 to 34,407 s each on 32 vCPUs (AMD EPYC).", "rev-vdW-DF2 single point in VASP, after a rough start in RPBE (50 atoms): 970 s on 32 vCPUs (AMD EPYC).", "RPBE single point in VASP, after a rough start in RPBE (50 atoms): 781 s on 32 vCPUs (AMD EPYC).", "r²SCAN+rVV10 force constants by finite differences in VASP, 2 runs (47 to 50 atoms): 4,774 to 20,748 s each on 32 vCPUs (AMD EPYC, Intel Xeon).", "r²SCAN+rVV10 force constants by finite differences in VASP (3 atoms): 507 s on 8 vCPUs (AMD EPYC)."]}